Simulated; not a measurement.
{"formula": "RbAlAs2O7", "space_group": "P-1", "property": "infrared spectrum", "method": {"name": "r²SCAN, from the harmonic vibrations at Γ and the Born charges", "program": "dft", "known_error": "In our tests of r²SCAN on 200 measured infrared and Raman lines of 41 crystals, half of the frequencies were within 1.6% and nine in ten within 7%, soft ones worst, but no intensity was compared with a measurement."}, "notes": ["By symmetry, the optical modes are 30Ag, seen in Raman spectra alone; and 33Au, seen in infrared spectra alone.", "Only a few kinds of bond are examined in naming a mode's motion, so it may also stretch others.", "The lines are at their harmonic, transverse frequencies. Stability away from Γ wasn't calculated. Intensities are areas, averaged over directions and for a mole of the formula as it's written. A relative one has the largest as 100, and is null where symmetry forbids the line. Only the main shares of the kinetic energy are given.", "The remaining notes are on the crystal's structure and ground state.", "The gap in r²SCAN is typically 20 to 30% too narrow, by our tests."], "structure": {"cell": {"a": 6.264, "b": 6.351, "c": 8.261, "alpha": 96.6, "beta": 103.98, "gamma": 102.7}, "sites": [["Rb", "1a", 0, 0, 0], ["Rb", "1b", 0, 0, 0.5], ["Al", "2i", 0.3762, 0.6859, 0.2288], ["As", "2i", 0.1766, 0.472, 0.8139], ["As", "2i", 0.4919, 0.2427, 0.3364], ["O", "2i", 0.0909, 0.677, 0.2712], ["O", "2i", 0.2258, 0.6457, 0.9922], ["O", "2i", 0.2238, 0.6381, 0.66], ["O", "2i", 0.3272, 0.3791, 0.2231], ["O", "2i", 0.3356, 0.2925, 0.8141], ["O", "2i", 0.4221, 0.9896, 0.2283], ["O", "2i", 0.4705, 0.2538, 0.5333]], "relaxed_in": "r²SCAN", "starting_structure": "a measured one from the Crystallography Open Database"}, "values": {"infrared_active_lines": 33, "strongest_line_cm-1": 911, "its_intensity_km_per_mol": 951, "total_intensity_km_per_mol": 6419, "highest_polar_longitudinal_frequency_cm-1": 998, "lines": [{"frequency_cm-1": 33, "symmetry": "Au", "relative_intensity": 1, "raman_active": false, "kinetic_energy": "Rb 84%"}, {"frequency_cm-1": 56, "symmetry": "Au", "relative_intensity": 0, "raman_active": false, "kinetic_energy": "Rb 94%"}, {"frequency_cm-1": 83, "symmetry": "Au", "relative_intensity": 1, "raman_active": false, "kinetic_energy": "Rb 87%"}, {"frequency_cm-1": 97, "symmetry": "Ag", "relative_intensity": null, "raman_active": true, "kinetic_energy": "O 49%, As 42%", "motion": "shifts As₂O₇ groups"}, {"frequency_cm-1": 99, "symmetry": "Ag", "relative_intensity": null, "raman_active": true, "kinetic_energy": "O 54%, As 39%", "motion": "shifts As₂O₇ groups"}, {"frequency_cm-1": 101, "symmetry": "Au", "relative_intensity": 0, "raman_active": false, "kinetic_energy": "Rb 92%"}, {"frequency_cm-1": 111, "symmetry": "Au", "relative_intensity": 2, "raman_active": false, "kinetic_energy": "Rb 76%"}, {"frequency_cm-1": 114, "symmetry": "Ag", "relative_intensity": null, "raman_active": true, "kinetic_energy": "O 79%, As 20%", "motion": "turns As₂O₇ groups"}, {"frequency_cm-1": 122, "symmetry": "Au", "relative_intensity": 2, "raman_active": false, "kinetic_energy": "Rb 69%"}, {"frequency_cm-1": 152, "symmetry": "Ag", "relative_intensity": null, "raman_active": true, "kinetic_energy": "As 49%, O 46%"}, {"frequency_cm-1": 160, "symmetry": "Au", "relative_intensity": 0, "raman_active": false, "kinetic_energy": "O 65%, As 19%, Rb 16%"}, {"frequency_cm-1": 161, "symmetry": "Ag", "relative_intensity": null, "raman_active": true, "kinetic_energy": "O 68%, As 31%"}, {"frequency_cm-1": 175, "symmetry": "Au", "relative_intensity": 0, "raman_active": false, "kinetic_energy": "O 66%, As 29%"}, {"frequency_cm-1": 181, "symmetry": "Ag", "relative_intensity": null, "raman_active": true, "kinetic_energy": "O 52%, As 45%", "motion": "turns As₂O₇ groups"}, {"frequency_cm-1": 191, "symmetry": "Au", "relative_intensity": 0, "raman_active": false, "kinetic_energy": "O 59%, As 36%", "motion": "bends As₂O₇ groups"}, {"frequency_cm-1": 203, "symmetry": "Au", "relative_intensity": 1, "raman_active": false, "kinetic_energy": "O 65%, As 31%"}, {"frequency_cm-1": 203, "symmetry": "Ag", "relative_intensity": null, "raman_active": true, "kinetic_energy": "As 48%, O 43%"}, {"frequency_cm-1": 219, "symmetry": "Ag", "relative_intensity": null, "raman_active": true, "kinetic_energy": "O 64%, As 32%", "motion": "bends As₂O₇ groups"}, {"frequency_cm-1": 232, "symmetry": "Ag", "relative_intensity": null, "raman_active": true, "kinetic_energy": "O 68%, As 29%", "motion": "bends As₂O₇ groups"}, {"frequency_cm-1": 233, "symmetry": "Au", "relative_intensity": 10, "raman_active": false, "kinetic_energy": "O 88%", "motion": "bends As₂O₇ groups"}, {"frequency_cm-1": 241, "symmetry": "Au", "relative_intensity": 1, "raman_active": false, "kinetic_energy": "O 71%, As 24%", "motion": "bends As₂O₇ groups"}, {"frequency_cm-1": 247, "symmetry": "Ag", "relative_intensity": null, "raman_active": true, "kinetic_energy": "O 61%, As 21%, Al 18%", "motion": "bends As₂O₇ groups"}, {"frequency_cm-1": 266, "symmetry": "Au", "relative_intensity": 19, "raman_active": false, "kinetic_energy": "O 64%, As 25%", "motion": "bends As₂O₇ groups"}, {"frequency_cm-1": 277, "symmetry": "Ag", "relative_intensity": null, "raman_active": true, "kinetic_energy": "O 54%, Al 29%, As 17%", "motion": "bends As₂O₇ groups"}, {"frequency_cm-1": 290, "symmetry": "Au", "relative_intensity": 13, "raman_active": false, "kinetic_energy": "O 86%", "motion": "bends As₂O₇ groups"}, {"frequency_cm-1": 302, "symmetry": "Au", "relative_intensity": 23, "raman_active": false, "kinetic_energy": "O 82%", "motion": "bends As₂O₇ groups"}, {"frequency_cm-1": 302, "symmetry": "Ag", "relative_intensity": null, "raman_active": true, "kinetic_energy": "O 84%", "motion": "bends As₂O₇ groups"}, {"frequency_cm-1": 317, "symmetry": "Au", "relative_intensity": 21, "raman_active": false, "kinetic_energy": "O 66%, Al 22%", "motion": "bends As₂O₇ groups"}, {"frequency_cm-1": 318, "symmetry": "Ag", "relative_intensity": null, "raman_active": true, "kinetic_energy": "O 77%, Al 16%", "motion": "bends As₂O₇ groups"}, {"frequency_cm-1": 324, "symmetry": "Au", "relative_intensity": 10, "raman_active": false, "kinetic_energy": "O 86%", "motion": "bends As₂O₇ groups"}, {"frequency_cm-1": 343, "symmetry": "Au", "relative_intensity": 13, "raman_active": false, "kinetic_energy": "O 70%, Al 17%", "motion": "bends As₂O₇ groups"}, {"frequency_cm-1": 349, "symmetry": "Ag", "relative_intensity": null, "raman_active": true, "kinetic_energy": "O 85%, As 15%", "motion": "bends As₂O₇ groups"}, {"frequency_cm-1": 351, "symmetry": "Au", "relative_intensity": 7, "raman_active": false, "kinetic_energy": "O 67%, Al 19%", "motion": "bends As₂O₇ groups"}, {"frequency_cm-1": 377, "symmetry": "Ag", "relative_intensity": null, "raman_active": true, "kinetic_energy": "O 77%", "motion": "bends As₂O₇ groups"}, {"frequency_cm-1": 392, "symmetry": "Ag", "relative_intensity": null, "raman_active": true, "kinetic_energy": "O 76%, Al 17%", "motion": "bends As₂O₇ groups"}, {"frequency_cm-1": 406, "symmetry": "Au", "relative_intensity": 42, "raman_active": false, "kinetic_energy": "O 62%, Al 31%", "motion": "bends As₂O₇ groups"}, {"frequency_cm-1": 410, "symmetry": "Ag", "relative_intensity": null, "raman_active": true, "kinetic_energy": "O 77%", "motion": "bends As₂O₇ groups"}, {"frequency_cm-1": 432, "symmetry": "Au", "relative_intensity": 17, "raman_active": false, "kinetic_energy": "O 63%, As 20%, Al 17%", "motion": "bends As₂O₇ groups"}, {"frequency_cm-1": 436, "symmetry": "Ag", "relative_intensity": null, "raman_active": true, "kinetic_energy": "O 83%", "motion": "bends As₂O₇ groups"}, {"frequency_cm-1": 452, "symmetry": "Au", "relative_intensity": 9, "raman_active": false, "kinetic_energy": "Al 40%, O 39%, As 21%", "motion": "stretches Al–O"}, {"frequency_cm-1": 471, "symmetry": "Ag", "relative_intensity": null, "raman_active": true, "kinetic_energy": "Al 57%, O 33%", "motion": "stretches Al–O"}, {"frequency_cm-1": 473, "symmetry": "Au", "relative_intensity": 56, "raman_active": false, "kinetic_energy": "Al 51%, O 41%", "motion": "stretches Al–O"}, {"frequency_cm-1": 481, "symmetry": "Ag", "relative_intensity": null, "raman_active": true, "kinetic_energy": "Al 58%, O 33%", "motion": "stretches Al–O"}, {"frequency_cm-1": 489, "symmetry": "Au", "relative_intensity": 53, "raman_active": false, "kinetic_energy": "O 64%, Al 28%", "motion": "bends As₂O₇ groups"}, {"frequency_cm-1": 499, "symmetry": "Ag", "relative_intensity": null, "raman_active": true, "kinetic_energy": "O 77%, As 16%", "motion": "bends As₂O₇ groups"}, {"frequency_cm-1": 500, "symmetry": "Au", "relative_intensity": 26, "raman_active": false, "kinetic_energy": "O 71%, As 18%", "motion": "bends As₂O₇ groups"}, {"frequency_cm-1": 506, "symmetry": "Ag", "relative_intensity": null, "raman_active": true, "kinetic_energy": "O 75%, Al 18%", "motion": "bends As₂O₇ groups"}, {"frequency_cm-1": 580, "symmetry": "Au", "relative_intensity": 14, "raman_active": false, "kinetic_energy": "O 77%, As 22%", "motion": "stretches As–O symmetrically"}, {"frequency_cm-1": 597, "symmetry": "Ag", "relative_intensity": null, "raman_active": true, "kinetic_energy": "O 76%, As 21%", "motion": "stretches As–O symmetrically"}, {"frequency_cm-1": 724, "symmetry": "Ag", "relative_intensity": null, "raman_active": true, "kinetic_energy": "O 89%", "motion": "stretches As–O antisymmetrically"}, {"frequency_cm-1": 727, "symmetry": "Au", "relative_intensity": 77, "raman_active": false, "kinetic_energy": "O 89%", "motion": "stretches As–O antisymmetrically"}, {"frequency_cm-1": 870, "symmetry": "Au", "relative_intensity": 72, "raman_active": false, "kinetic_energy": "O 85%, As 15%", "motion": "stretches As–O antisymmetrically"}, {"frequency_cm-1": 873, "symmetry": "Ag", "relative_intensity": null, "raman_active": true, "kinetic_energy": "O 82%, As 18%", "motion": "stretches As–O antisymmetrically"}, {"frequency_cm-1": 876, "symmetry": "Au", "relative_intensity": 23, "raman_active": false, "kinetic_energy": "O 86%", "motion": "stretches As–O"}, {"frequency_cm-1": 879, "symmetry": "Ag", "relative_intensity": null, "raman_active": true, "kinetic_energy": "O 87%", "motion": "stretches As–O"}, {"frequency_cm-1": 890, "symmetry": "Ag", "relative_intensity": null, "raman_active": true, "kinetic_energy": "O 85%", "motion": "stretches As–O antisymmetrically"}, {"frequency_cm-1": 897, "symmetry": "Au", "relative_intensity": 37, "raman_active": false, "kinetic_energy": "O 90%", "motion": "stretches As–O"}, {"frequency_cm-1": 903, "symmetry": "Ag", "relative_intensity": null, "raman_active": true, "kinetic_energy": "O 91%", "motion": "stretches As–O"}, {"frequency_cm-1": 911, "symmetry": "Au", "relative_intensity": 100, "raman_active": false, "kinetic_energy": "O 87%", "motion": "stretches As–O"}, {"frequency_cm-1": 921, "symmetry": "Ag", "relative_intensity": null, "raman_active": true, "kinetic_energy": "O 83%, As 17%", "motion": "stretches As–O antisymmetrically"}, {"frequency_cm-1": 927, "symmetry": "Au", "relative_intensity": 21, "raman_active": false, "kinetic_energy": "O 93%", "motion": "stretches As–O"}, {"frequency_cm-1": 962, "symmetry": "Ag", "relative_intensity": null, "raman_active": true, "kinetic_energy": "O 94%", "motion": "stretches As–O"}, {"frequency_cm-1": 996, "symmetry": "Au", "relative_intensity": 0, "raman_active": false, "kinetic_energy": "O 85%, As 15%", "motion": "stretches As–O antisymmetrically"}]}, "ground_state": {"method": "r²SCAN", "program": "dft", "energy_above_hull_meV_per_atom": 0, "magnetic_order": "none"}, "notes_on_the_results": {"notes": ["The Born charges, as means over directions and each element's atoms, are 1.27 for Rb, 3.52 for Al, 3.39 for As and −1.65 for O. A line's dipole needn't follow from the mean Born charges, since their principal values run from −2.98 to −0.91 for O."]}, "run_times": {"this_property": ["r²SCAN DFPT Γ-point phonons, permittivity and Born charges with their ground state (22 atoms, 40 k-points, further k-points of its own for the field's response): 58 s on 16 vCPUs (AMD EPYC)."]}}